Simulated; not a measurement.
{"formula": "TaCo2B4", "space_group": "Immm", "property": "Raman spectrum", "method": {"name": "harmonic modes at Γ, from force constants by perturbation theory in r²SCAN", "program": "The DFT code, with our own scripts for the modes and their symmetries", "known_error": "In our tests on 8 metals, half of 23 measured Raman lines were met within 2.1%, but three were 13 to 15% off."}, "notes": ["Only a few kinds of bond are examined in naming a mode's motion, so it may also stretch others.", "The lines' areas aren't calculated.", "The k-points can move a metal's low modes far: in our tests a denser mesh raised one by half in one metal, and made a large imaginary one real in another.", "The values leave out spin–orbit coupling.", "The remaining notes are on the crystal's structure and ground state.", "r²SCAN puts the magnetic metals Cr, Fe and Co too low in energy beside many of their compounds, so one that has been made can seem unstable, most of all where that element is among its competing phases."], "caution": "Some of these results are doubtful; see the notes after them.", "structure": {"cell": {"a": 3.027, "b": 3.119, "c": 12.375}, "sites": [["Ta", "2a", 0, 0, 0], ["Co", "4j", 0.5, 0, 0.1865], ["B", "4i", 0, 0, 0.4245], ["B", "4j", 0.5, 0, 0.3479]], "relaxed_in": "r²SCAN", "starting_structure": "a calculated one, made by putting other elements into a structure from the Materials Project or the Crystallography Open Database and relaxing it with the learned potential PET-OMat"}, "values": {"lines_allowed_by_symmetry": 9, "strongest_line_cm-1": null, "strongest_line_percent_of_area": null, "strongest_line_efficiency_1e-9_per_cm_per_sr": null, "total_efficiency_1e-9_per_cm_per_sr": null, "lines": [{"frequency_cm-1": 229, "symmetry": "B2g", "kinetic_energy_and_motion": "Co 99%"}, {"frequency_cm-1": 235, "symmetry": "B3g", "kinetic_energy_and_motion": "Co 96%"}, {"frequency_cm-1": 326, "symmetry": "Ag", "kinetic_energy_and_motion": "Co 99%"}, {"frequency_cm-1": 438, "symmetry": "B3g", "kinetic_energy_and_motion": "B 99%"}, {"frequency_cm-1": 449, "symmetry": "B2g", "kinetic_energy_and_motion": "B 99%"}, {"frequency_cm-1": 653, "symmetry": "B3g", "kinetic_energy_and_motion": "B 97%"}, {"frequency_cm-1": 660, "symmetry": "Ag", "kinetic_energy_and_motion": "B 100%"}, {"frequency_cm-1": 721, "symmetry": "Ag", "kinetic_energy_and_motion": "B 99%; stretches B–B"}, {"frequency_cm-1": 823, "symmetry": "B2g", "kinetic_energy_and_motion": "B 100%; stretches B–B"}], "optical_modes_by_where_symmetry_allows_them": {"Raman": "3Ag + 3B2g + 3B3g", "infrared": "3B1u + 3B2u + 3B3u"}}, "ground_state": {"method": "r²SCAN", "program": "dft", "energy_above_hull_meV_per_atom": 13, "magnetic_order": "none"}, "notes_on_the_results": {"notes": ["In r²SCAN the crystal has no gap, so any laser would be in resonance.", "A separate calculation of its harmonic spectrum, by frozen waves, found no imaginary mode at its own wavevectors."]}, "run_times": {"this_property": ["r²SCAN DFPT Γ-point phonons with their ground state (7 atoms, 1,600 k-points): 6.6 min on 16 vCPUs (AMD EPYC)."]}}